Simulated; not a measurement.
{"series": "Guests making the same hops into vacancies of amorphous Ru₄₆W₂₈N₂₆, in which only the guest changes", "guest": "Be", "host": "amorphous Ru₄₆W₂₈N₂₆", "what": "One Be atom on a site of Ru or W, hopping into a vacancy of that site's element beside it. A real glass needn't diffuse by vacancies, which can close up, above all when it's warm.", "method": "Plane-wave PAW DFT in our DFT code, in neutral cells at the host's own lattice, with a Gaussian smearing of 0.1 eV and no vibrational terms. r²SCAN relaxed the atoms to about 0.025 eV/Å, and ran climbing-image elastic bands to 0.06, at the one k-point (¼, ¼, ¼) and without the program's default test that a top has only one unstable direction. Its energies are single points with a search for lower electronic states, on a shifted 2×2×2 mesh, with a smooth cutoff centred on 510 eV, and are extrapolated to no smearing. PBEsol and RPBE have the same structures, scaled to the host's volume in that functional, with no relaxation or search of their own, so a very low barrier can come out negative. They start from r²SCAN's state, or for a foreign guest from V to Ni afresh, with a moment on it.", "search": "The learned potential PET-MAD-S 1.6 tried 24 random vacancies, each with up to three of its nearest like atoms. 22 stayed open at both ends of a hop with a barrier, and each took its easiest such hop. r²SCAN ran 12 of them for the host's own atom, and these are among those that it confirmed. So they aren't a fair sample of all its sites, and probably favour that atom over a guest. A guest starts from that atom's band. The potential also relaxed three bowed paths for it, and r²SCAN ran the lowest that went another way, if that was about as low. Other neighbours' hops, and the vacancy's way back round the guest, weren't tried.", "definitions": "The substitution energy is that of exchanging a host atom for the guest, with both elements as reservoirs. It and the binding count from any lower state to which the host relaxed once its atom was put back (host_settled_by_eV). A vacancy's formation energy is against its own element too. The binding is positive where the guest makes the vacancy cheaper to form. The barrier is the path's top over its start. The activation over the host's own atom is the guest's barrier, less that atom's on the same hop and less the binding. An element's reference is its crystal, relaxed in each functional: hexagonal close-packed Be; hexagonal close-packed Ru; body-centred cubic W. A rate is (kT/h) exp(−barrier/kT), with that prefactor assumed, for a guest that is already at the start. It ignores the hop back, and so is no rate of diffusion. Neighbours lie within 0.45 Å of the sum of the two covalent radii. Charges and volumes are Bader's, and are null where the program warned of unstable basins at or beside the guest, and for Be, whose charges proved erratic. Moments are Hirshfeld's, and in a host that is otherwise no magnet a small one on the cell alone may be an artefact. atoms_near lists those within 3.6 Å of the guest, by their x, y and z from it in Å. band is at the one k-point, and gives each image's distance of the guest from its start in Å, and its energy in eV. Of the other bands, an unfinished one was usually stopped as too high, so its top is no saddle, and one to no well ends under 0.05 eV below its top. band's_warnings are the program's own codes. estimated_change_at_a_relaxed_volume_eV comes from the pressures and the bulk modulus, and isn't included in any value.", "lab_check": "This sort of host hasn't been checked. In metallic glasses, changes between guests in the main method's mean activation over the host's own atom missed those in measured activation energies of diffusion by 105% of their size.", "known_errors": "Sites differ, and one guest's barriers in one host scatter by a median 60% of their mean. A missed path leaves a barrier too high. Twice as many bowed paths from another seed moved 48 barriers by a mean of 0.000 eV (0.0% of their mean size). Going from the one k-point to the mesh moved 1309 barriers of voids and vacancies by a mean of 0.05 eV (5% of their mean size), and a 3×3×3 mesh then moved 16 voids' barriers by a mean of 0.02 eV (1% of their mean size). VASP's r²SCAN, on the same structures, differed from 23 barriers by a mean of 0.005 eV (0.5% of their mean size). The test of a top's order left 13 voids' barriers unchanged, 12 of them in metallic glasses. Three more, in trial cells of nitrides, gave no comparison, as the repeat found a lower start. No larger cell was tried.", "the_host": {"cells": "3 periodic cells with no surface, chosen from four or five for a low energy and no strong Bragg peak, though so small a cell can be partly ordered or demixed. Learned potentials quenched them from the melt (NEP89, under 1 GPa, at about 9 and 30 K/ps; PET-MAD-S 1.6 at about 200 K/ps), with springs to keep hot anions from pairing. The learned PET-MAD-S 1.6 annealed each briefly and kept whichever of 400 or more local disturbances, swaps of unlike atoms among them, lowered it, and r²SCAN relaxed it to about zero stress. Such a glass can still settle further, and a deposited film can be more porous, less pure or crystalline.", "atoms_in_a_cell": {"N": 28, "Ru": 50, "W": 30}, "in_r²SCAN_without_spin": {"density_g_cm3": 13.04, "one_cell's_rough_bulk_modulus_GPa": 260, "states_at_the_Fermi_level_per_eV_and_atom": 0.58, "mean_Bader_charges_e": {"N": -1.32, "Ru": -0.07, "W": 1.34}}}, "over_the_hops": {"on_Ru_sites": {"substitution_energy_eV": {"count": 2, "mean": {"r²SCAN": -0.42, "PBEsol": -0.32, "RPBE": -0.43}, "r²SCAN's_range": [-0.44, -0.41], "r²SCAN's_standard_error": 0.01, "methods'_agreement_beyond_0.05_eV": {"on_each_member's_sign": {"agree": 2, "disagree": 0}, "on_each_pair's_order": {"agree": 0, "disagree": 0, "too_close_to_tell": 1}}}, "binding_to_the_vacancy_eV": {"count": 2, "mean": {"r²SCAN": 0.57, "PBEsol": 0.45, "RPBE": 0.54}, "r²SCAN's_range": [0.01, 1.13], "r²SCAN's_standard_error": 0.56, "methods'_agreement_beyond_0.05_eV": {"on_each_member's_sign": {"agree": 1, "disagree": 0, "too_close_to_tell": 1}, "on_each_pair's_order": {"agree": 1, "disagree": 0}}}, "barrier_eV": {"count": 1, "mean": {"r²SCAN": 0.65, "PBEsol": 0.69, "RPBE": 0.58}, "methods'_agreement_beyond_0.05_eV": {"on_each_member's_sign": {"agree": 1, "disagree": 0}}}, "activation_over_the_host's_own_atom_eV": {"count": 1, "mean": {"r²SCAN": -1.09, "PBEsol": -0.72, "RPBE": -0.91}, "methods'_agreement_beyond_0.05_eV": {"on_each_member's_sign": {"agree": 1, "disagree": 0}}}}, "on_W_sites": {"substitution_energy_eV": {"count": 2, "mean": {"r²SCAN": 0.31, "PBEsol": 0.58, "RPBE": 0.3}, "r²SCAN's_range": [0.23, 0.4], "r²SCAN's_standard_error": 0.09, "methods'_agreement_beyond_0.05_eV": {"on_each_member's_sign": {"agree": 2, "disagree": 0}, "on_each_pair's_order": {"agree": 1, "disagree": 0}}}, "binding_to_the_vacancy_eV": null, "barrier_eV": {"count": 2, "mean": {"r²SCAN": 0.42, "PBEsol": 0.33, "RPBE": 0.53}, "r²SCAN's_range": [0.28, 0.55], "r²SCAN's_standard_error": 0.13, "methods'_agreement_beyond_0.05_eV": {"on_each_member's_sign": {"agree": 2, "disagree": 0}, "on_each_pair's_order": {"agree": 1, "disagree": 0}}}, "activation_over_the_host's_own_atom_eV": null}}, "hops": [{"hop": 1, "cell": 1, "between_sites_of": "W", "no_binding": "The guest's places with and without the vacancy are 1.3 Å apart, so the difference between two sites might count as binding.", "doubts": ["Some of these results are doubtful; see the notes after them."], "barrier_eV": {"r²SCAN": 0.55, "PBEsol": 0.47, "RPBE": 0.73}, "end_over_start_eV": {"r²SCAN": 0.57, "PBEsol": 0.48, "RPBE": 0.75}, "substitution_energy_eV": {"r²SCAN": 0.23, "PBEsol": 0.5, "RPBE": 0.26}, "barrier_of_the_host's_own_atom_eV": {"r²SCAN": 1.16, "PBEsol": 1.02, "RPBE": 1.23}, "vacancy's_formation_energy_with_no_guest_eV": {"PBEsol": 1.94, "RPBE": 1.07}, "log10_of_the_hop's_rate_per_s": {"100 °C": {"r²SCAN": 5.4, "PBEsol": 6.5, "RPBE": 3.1, "spread": 3.4}, "400 °C": {"r²SCAN": 9.0, "PBEsol": 9.6, "RPBE": 7.7, "spread": 1.9}}, "in_r²SCAN": {"with_no_vacancy": {"distance_from_the_site_Å": 0.7, "neighbours": {"N": {"count": 2, "shortest_Å": 1.65, "mean_Å": 1.67}, "Ru": {"count": 3, "shortest_Å": 2.49, "mean_Å": 2.6}, "W": {"count": 2, "shortest_Å": 2.6, "mean_Å": 2.81}}, "charge_e": null, "moment_μB": 0.0}, "at_the_start": {"neighbours": {"N": {"count": 2, "shortest_Å": 1.63, "mean_Å": 1.64}, "Ru": {"count": 2, "shortest_Å": 2.57, "mean_Å": 2.58}, "W": {"count": 3, "shortest_Å": 2.8, "mean_Å": 2.82}}, "charge_e": null, "moment_μB": 0.0, "atoms_near": "N 1.18 -1.07 0.35; N 0.18 1.34 0.96; Ru 0.24 -2.55 -0.20; Ru -1.67 1.37 -1.43; W -1.61 1.48 1.74; W 0.48 2.76 -0.39; W -1.34 -1.25 -2.17; N 0.25 -2.31 -2.17; Ru -3.18 -0.21 0.09; N 1.52 1.31 -2.59; Ru 1.92 -1.88 1.90; Ru -2.17 -2.45 0.46"}, "at_the_top": {"neighbours": {"N": {"count": 3, "shortest_Å": 1.65, "mean_Å": 1.71}, "Ru": {"count": 1, "shortest_Å": 2.63, "mean_Å": 2.63}, "W": {"count": 1, "shortest_Å": 2.8, "mean_Å": 2.8}}, "charge_e": null, "moment_μB": 0.0}, "moving_most_across_the_top": "N, 3.4 Å from the guest", "at_the_end": {"neighbours": {"N": {"count": 3, "shortest_Å": 1.66, "mean_Å": 1.71}, "Ru": {"count": 1, "shortest_Å": 2.64, "mean_Å": 2.64}, "W": {"count": 1, "shortest_Å": 2.8, "mean_Å": 2.8}}, "charge_e": null, "moment_μB": 0.0}, "jump_Å": 1.88, "neighbours_left_behind": 4, "other_atoms_that_moved_over_1_Å": [], "band": [[0.0, 0.0], [0.3, 0.11], [0.8, 0.11], [1.0, 0.15], [1.3, 0.44], [1.8, 0.27], [2.0, 0.25], [1.9], [1.9, 0.51], [1.9, 0.51]], "moved_with_spin": false, "rise_in_the_cell's_pressure_from_start_to_top_GPa": -0.74, "estimated_change_at_a_relaxed_volume_eV": {"barrier": -0.04}}, "notes_on_the_results": {"doubts": ["The motion across the top is chiefly that of other atoms, so the barrier of the hopping atom's own step may differ.", "The end lies under 0.05 eV below the top, on the band or in the single points, so the guest may fall straight back."]}}, {"hop": 2, "cell": 1, "between_sites_of": "W", "no_binding": "The guest's places with and without the vacancy are 1.5 Å apart, so the difference between two sites might count as binding.", "doubts": ["At the start, the guest lies over 1 Å from its place in the hop of the host's own atom."], "barrier_eV": {"r²SCAN": 0.28, "PBEsol": 0.18, "RPBE": 0.34}, "end_over_start_eV": {"r²SCAN": 0.05, "PBEsol": 0.02, "RPBE": 0.12}, "substitution_energy_eV": {"r²SCAN": 0.4, "PBEsol": 0.66, "RPBE": 0.35}, "barrier_of_the_host's_own_atom_eV": {"r²SCAN": 1.44, "RPBE": 1.39}, "log10_of_the_hop's_rate_per_s": {"100 °C": {"r²SCAN": 9.1, "PBEsol": 10.4, "RPBE": 8.3, "spread": 2.1}, "400 °C": {"r²SCAN": 11.0, "PBEsol": 11.8, "RPBE": 10.6, "spread": 1.2}}, "in_r²SCAN": {"with_no_vacancy": {"distance_from_the_site_Å": 0.5, "neighbours": {"N": {"count": 2, "shortest_Å": 1.68, "mean_Å": 1.7}, "Ru": {"count": 3, "shortest_Å": 2.54, "mean_Å": 2.65}, "W": {"count": 3, "shortest_Å": 2.72, "mean_Å": 2.87}}, "charge_e": null, "moment_μB": 0.0}, "at_the_start": {"neighbours": {"N": {"count": 3, "shortest_Å": 1.6, "mean_Å": 1.64}, "Ru": {"count": 1, "shortest_Å": 2.85, "mean_Å": 2.85}}, "charge_e": null, "moment_μB": 0.0, "atoms_near": "N 0.61 -1.34 0.64; N 0.75 1.45 0.12; N -1.57 0.11 -0.57; Ru 1.62 1.35 1.92; Ru -0.62 2.60 1.23; N 2.15 0.05 -2.13; Ru -0.72 1.59 -2.55; W -2.68 1.61 0.19; W -1.92 -0.67 -2.39; W 1.68 -1.59 2.13; Ru -2.83 -1.39 0.21; N -1.54 -2.72 -0.60; Ru -0.05 -2.59 -1.96; Ru -0.34 -3.14 0.98; W 1.14 3.17 -0.69"}, "at_the_top": {"neighbours": {"N": {"count": 4, "shortest_Å": 1.66, "mean_Å": 1.83}}, "charge_e": null, "moment_μB": 0.0, "atoms_near": "N 0.20 -1.30 1.01; N 0.36 1.52 0.60; N -1.88 0.20 -0.23; N 1.49 0.05 -1.44; Ru -1.22 1.65 -2.08; Ru 1.16 1.36 2.40; Ru -0.54 -2.56 -1.53; W -2.38 -0.65 -1.97; W 1.22 -1.54 2.54; Ru 1.53 1.86 -2.21; Ru -1.06 2.63 1.67; W 0.69 3.22 -0.24; N -2.03 -2.68 -0.17; Ru -0.77 -3.09 1.37; Ru 1.73 -1.39 -2.71; Ru -3.23 -1.26 0.61; W -3.07 1.62 0.61"}, "moving_most_across_the_top": "the guest", "at_the_end": {"neighbours": {"N": {"count": 3, "shortest_Å": 1.65, "mean_Å": 1.66}, "Ru": {"count": 1, "shortest_Å": 2.84, "mean_Å": 2.84}}, "charge_e": null, "moment_μB": 0.0}, "jump_Å": 1.16, "neighbours_left_behind": 1, "other_atoms_that_moved_over_1_Å": [], "band": [[0.0, 0.0], [0.1, 0.02], [0.2, 0.07], [0.3, 0.14], [0.5, 0.23], [0.7, 0.25], [0.8, 0.22], [0.9, 0.16], [1.0, 0.09], [1.1, 0.04], [1.2, 0.02]], "moved_with_spin": false, "rise_in_the_cell's_pressure_from_start_to_top_GPa": -0.82, "estimated_change_at_a_relaxed_volume_eV": {"barrier": -0.04}}}, {"hop": 3, "cell": 2, "between_sites_of": "Ru", "no_barrier": "From both sites the guest relaxed to within 1 Å of one place, so it makes no hop between them.", "substitution_energy_eV": {"r²SCAN": -0.41, "PBEsol": -0.23, "RPBE": -0.33}, "binding_to_the_vacancy_eV": {"r²SCAN": 0.01, "PBEsol": 0.12, "RPBE": 0.06}, "barrier_of_the_host's_own_atom_eV": {"r²SCAN": 1.18, "PBEsol": 1.12, "RPBE": 1.26}, "vacancy's_formation_energy_with_no_guest_eV": {"r²SCAN": 0.17, "PBEsol": 0.48, "RPBE": 0.08}, "in_r²SCAN": {"with_no_vacancy": {"distance_from_the_site_Å": 0.2, "neighbours": {"N": {"count": 1, "shortest_Å": 1.73, "mean_Å": 1.73}, "Ru": {"count": 6, "shortest_Å": 2.38, "mean_Å": 2.61}, "W": {"count": 3, "shortest_Å": 2.57, "mean_Å": 2.65}}, "charge_e": null, "moment_μB": 0.0}, "at_the_start": {"neighbours": {"N": {"count": 1, "shortest_Å": 1.63, "mean_Å": 1.63}, "Ru": {"count": 4, "shortest_Å": 2.49, "mean_Å": 2.61}, "W": {"count": 3, "shortest_Å": 2.77, "mean_Å": 2.84}}, "charge_e": null, "moment_μB": 0.0}}}, {"hop": 4, "cell": 3, "between_sites_of": "Ru", "doubts": ["At the start, the guest lies over 1 Å from its place in the hop of the host's own atom.", "Some of these results are doubtful; see the notes after them."], "barrier_eV": {"r²SCAN": 0.65, "PBEsol": 0.69, "RPBE": 0.58}, "end_over_start_eV": {"r²SCAN": 0.06, "PBEsol": -0.09, "RPBE": 0.01}, "substitution_energy_eV": {"r²SCAN": -0.44, "PBEsol": -0.41, "RPBE": -0.54}, "binding_to_the_vacancy_eV": {"r²SCAN": 1.13, "PBEsol": 0.77, "RPBE": 1.02}, "activation_over_the_host's_own_atom_eV": {"r²SCAN": -1.09, "PBEsol": -0.72, "RPBE": -0.91}, "barrier_of_the_host's_own_atom_eV": {"r²SCAN": 0.61, "PBEsol": 0.64, "RPBE": 0.46}, "log10_of_the_hop's_rate_per_s": {"100 °C": {"r²SCAN": 4.1, "PBEsol": 3.5, "RPBE": 5.1, "spread": 1.6}, "400 °C": {"r²SCAN": 8.3, "PBEsol": 8.0, "RPBE": 8.8, "spread": 0.8}}, "host_settled_by_eV": {"r²SCAN": 0.2}, "in_r²SCAN": {"with_no_vacancy": {"distance_from_the_site_Å": 0.9, "neighbours": {"N": {"count": 1, "shortest_Å": 1.65, "mean_Å": 1.65}, "Ru": {"count": 5, "shortest_Å": 2.3, "mean_Å": 2.54}, "W": {"count": 2, "shortest_Å": 2.7, "mean_Å": 2.75}}, "charge_e": null, "moment_μB": 0.0}, "at_the_start": {"neighbours": {"N": {"count": 1, "shortest_Å": 1.64, "mean_Å": 1.64}, "Ru": {"count": 5, "shortest_Å": 2.3, "mean_Å": 2.56}, "W": {"count": 2, "shortest_Å": 2.59, "mean_Å": 2.62}}, "charge_e": null, "moment_μB": 0.0}, "at_the_top": {"neighbours": {"N": {"count": 1, "shortest_Å": 1.64, "mean_Å": 1.64}, "Ru": {"count": 3, "shortest_Å": 2.35, "mean_Å": 2.4}, "W": {"count": 3, "shortest_Å": 2.71, "mean_Å": 2.82}}, "charge_e": null, "moment_μB": 0.0, "atoms_near": "N 0.01 -1.11 1.21; Ru -0.92 2.16 -0.01; Ru 2.06 -0.60 -1.05; Ru 1.59 1.71 0.73; N -1.17 -0.60 -2.13; W 1.86 -0.55 1.88; W -2.68 -0.14 -1.01; W 1.30 1.84 -1.78; N -2.52 -1.25 0.59; Ru 0.31 -2.34 -1.93; W 0.91 -2.94 0.70; N 2.62 -1.96 0.52; W -1.45 -2.16 2.09; Ru 0.79 -0.21 -3.29"}, "moving_most_across_the_top": "N, 2.5 Å from the guest", "at_the_end": {"neighbours": {"N": {"count": 1, "shortest_Å": 1.93, "mean_Å": 1.93}, "Ru": {"count": 5, "shortest_Å": 2.44, "mean_Å": 2.61}, "W": {"count": 4, "shortest_Å": 2.72, "mean_Å": 2.86}}, "charge_e": null, "moment_μB": 0.0}, "jump_Å": 3.14, "neighbours_left_behind": 6, "other_atoms_that_moved_over_1_Å": [], "band": [[0.0, 0.0], [0.7, 0.14], [0.8], [1.0, 0.11], [2.1, -0.17], [3.1], [3.1, 0.0]], "band's_warnings": ["neb_end_point"], "moved_with_spin": false, "rise_in_the_cell's_pressure_from_start_to_top_GPa": 0.27, "estimated_change_at_a_relaxed_volume_eV": {"barrier": 0.0}}, "notes_on_the_results": {"doubts": ["Between its ends the band dips 0.4 eV below both, so the barrier isn't that of leaving the lowest state on the way.", "At the end, a host atom lies over 1 Å from its place in the hop of the host's own atom."]}}], "run_times": ["r²SCAN relaxations and elastic bands in our DFT code, for a hop into a vacancy, 3 runs (107 atoms): 35 to 79 s each on one H200.", "searches for lower electronic states, and single points in r²SCAN, PBEsol and RPBE, in our DFT code, 6 runs (107 to 108 atoms): 39 to 167 s each on one H200.", "a search for paths on the learned potential PET-MAD-S 1.6, 4 runs (107 atoms): 342 to 433 s each on 4 vCPUs (AMD EPYC).", "r²SCAN relaxations and elastic bands in our DFT code, for a hop into a vacancy, 5 runs (107 atoms): 23 to 65 s each on one H100.", "searches for lower electronic states, and single points in r²SCAN, PBEsol and RPBE, in our DFT code, 10 runs (107 to 108 atoms): 40 to 112 s each on one H100.", "r²SCAN relaxations in our DFT code, of a guest on the host's site, 4 runs (108 atoms): 232 to 357 s each on 8 vCPUs (AMD EPYC 9755).", "r²SCAN relaxation of an element's crystal in our DFT code, 3 runs (1 to 2 atoms): 7 to 12 s each on 8 vCPUs (AMD EPYC).", "PBEsol relaxation of an element's crystal in our DFT code, 3 runs (1 to 2 atoms): 6 to 9 s each on 8 vCPUs (AMD EPYC).", "RPBE relaxation of an element's crystal in our DFT code, 3 runs (1 to 2 atoms): 6 to 8 s each on 8 vCPUs (AMD EPYC)."]}